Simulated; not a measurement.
{"formula": "ZrVAl", "space_group": "Imma", "property": "surface energy and work function", "of": {"face": "(1 0 1)", "terminations": ["VAl2, with Zr at 1.67 Å beneath it as cut", "Zr, with V at 0.50 Å beneath it as cut"]}, "method": {"name": "r²SCAN on a slab", "program": "dft", "known_error": "In our r²SCAN tests on four faces of Fe and Ni, work functions were 0.25 to 1.0 eV too low, and Fe's mean surface energy matched measurement; other magnets' are untested."}, "notes": ["The slab was started in the crystal's magnetic order, and no other was tried at the face.", "The surface stress is rough: in our test on one face of a metal, it went from 0.8 to 1.9 N/m with the mesh and the thickness.", "The moments are sizes, for each element's outermost atoms, however deep those lie. Each is within a sphere whose radius is about 0.4 of its atom's shortest bond, so a change in that bond at the face changes the value by that alone.", "The slab's two sides differ, so its energy and stress are their means, and any pair of numbers is in the order of the terminations.", "The slab is bare and stoichiometric. A learned potential (PET-OMat) chose its cut and starting positions, from which r²SCAN relaxed it, with its middle held. A reconstruction may have been missed, and no other thickness was tried.", "The remaining notes are on the crystal's structure and ground state.", "r²SCAN can give a metal moments that are too large, or that the real one lacks, and can choose the wrong order.", "r²SCAN's large moments on V made several metals' volumes over 5% too large in our tests."], "caution": "The crystal's structure or ground state is in some doubt; see the notes after the results.", "values": {"mean_surface_energy_J_per_m2": 1.99, "work_function_eV": [4.47, 3.75], "mean_tensile_surface_stress_averaged_over_directions_N_per_m": 0.8, "outer_atoms_move_out_from_slab_middle_A": [{"Al": -0.09, "V": -0.21}, {"Zr": -0.12}], "moment_within_spheres_of_topmost_atoms_μB": [{"V": 2.09}, {"V": 2.34}], "their_moment_within_spheres_in_the_crystal_μB": [{"V": 1.81}, {"V": 1.81}]}, "structure": {"cell": {"a": 5.261, "b": 5.375, "c": 7.592}, "sites": [["Zr", "4e", 0, 0.25, 0.6147], ["V", "4c", 0.25, 0.25, 0.25], ["Al", "4a", 0, 0, 0]], "relaxed_in": "r²SCAN", "starting_structure": "a calculated one from the Alexandria database", "slab": {"atoms": 36, "thickness_A": 13.0, "surface_cell": {"a": 5.37, "b": 9.24, "gamma": 90.0}}}, "ground_state": {"method": "r²SCAN", "program": "dft", "energy_above_hull_meV_per_atom": 37, "magnetic_order": "ferrimagnetic"}, "notes_on_the_results": {"notes": ["The cut breaks 24.2 Zr–Al (3.07 to 3.22 Å), 12.1 Zr–V (3.06 to 3.17 Å), 8.1 V–Al (2.67 Å), 4.0 V–V (2.63 Å) and 4.0 Zr–Zr (3.32 to 3.36 Å) bonds per nm², for the two new faces together.", "The remaining notes are on the crystal's structure and ground state.", "In its magnetic order, a distortion shifts atoms by up to 0.01 Å, which is averaged out in the structure that is given."]}, "run_times": {"this_property": ["The learned potential PET-OMat, first guess at the structure, which DFT may not use (12 atoms): 13 s on 4 vCPUs (AMD EPYC).", "The learned potential PET-OMat, screening and relaxations of candidate slabs, 4 runs (at most 96 atoms): from 52 s (1 face) to 3.5 min (12 faces) on 16 vCPUs (AMD EPYC), summing to 6.3 min.", "r²SCAN relaxation in a fixed cell, 5 runs (spin-polarised, cell with vacuum): from 1.9 min (36 atoms, 28 k-points, 7 steps) to 7.0 min (72 atoms, 16 k-points, 6 steps) on 16 vCPUs (AMD EPYC), summing to 16 min.", "r²SCAN single point, 10 runs (spin-polarised): from 33 s (12 atoms, 990 k-points) to 13 min (72 atoms, 36 k-points, cell with vacuum) on 16 vCPUs, summing to 37 min.", "Together these used 16 vCPU-hours.", "These runs were for 5 cuts of its faces together."]}}